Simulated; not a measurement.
{"formula": "BaSrAgZn", "space_group": "Amm2", "property": "orbital make-up of the electronic states", "method": {"name": "r²SCAN, with Löwdin's projections of the states", "program": "our DFT code", "known_error": "In our tests on 61 crystals, our DFT code and VASP agreed within 0.05 eV on a centre and 1 point on a share nine times in ten, but another choice of orbitals often changes a share by 10 to 60% of itself, and typically moves a centre by 0.1 eV, or by 0.3 for an early metal's d and 0.7 for a metal's p."}, "notes": ["Our DFT code projects the states on free atoms' orbitals, made orthogonal by Löwdin's method, and our own script averages over energy, so counts and shares are approximate.", "A shell's centre is the mean energy of the middle 80% of its filled states, over all its element's atoms, and its marks are the means around their 10% and 90% points. Its count includes its share of the bonds, so a formally empty shell has one too.", "In our tests against measurement (in arXiv:1505.05245 and arXiv:2007.11150), r²SCAN put the d states of Zn and Cd 1.6 to 3.2 eV too high.", "Energies are from the Fermi level, and states are counted down to −12 eV, or −17 for Ba 5p and Zn 3d. A shell may have gaps between its marks, so its centre is a mean and needn't be a level. Weight in a distant band can pull a mark far out, and the centre too.", "Densities of states are of both spins, and are converged to about 5%, except beside narrow peaks and in dips. Those at the Fermi level are averaged over about 0.1 eV, so beside a steep edge they take in its tail.", "The rest of the states lies in shells that aren't named, such as most elements' outer s, or in no orbital, as between the atoms. Most metals' empty p shells aren't projected on, so their neighbours' counts and shares take in part of that weight.", "The empty d shells of Ba and Sr are projected on for the shares, and not for the counts.", "The d shells of Ba and Sr are wide enough to take in part of the neighbours' states, so their weight at the Fermi level can be too high.", "These states are calculated without spin–orbit coupling, which would split Ba 5p."], "structure": {"cell": {"a": 4.699, "b": 4.708, "c": 12.332}, "sites": [["Ba", "2a", 0, 0, 0], ["Sr", "2b", 0.5, 0, 0.2819], ["Ag", "2a", 0, 0, 0.7054], ["Zn", "2b", 0.5, 0, 0.5908]], "relaxed_in": "r²SCAN", "starting_structure": "a calculated one from the Alexandria database"}, "values": {"filled_shells": {"Ba 5p": {"electrons_per_atom": 6.0, "centre_eV": -14.3, "lower_mark_eV": -14.4, "upper_mark_eV": -14.2}, "Ag 4d": {"electrons_per_atom": 9.9, "centre_eV": -4.99, "lower_mark_eV": -5.4, "upper_mark_eV": -4.7}, "Zn 3d": {"electrons_per_atom": 10.0, "centre_eV": -7.39, "lower_mark_eV": -7.4, "upper_mark_eV": -7.3}}, "states_at_the_fermi_level_per_eV_per_atom": 0.79, "mean_states_per_eV_per_atom_in_ranges_from_the_fermi_level": {"−1.5 to 0 eV": 0.49, "−0.3 to 0 eV": 0.83, "0 to 0.3 eV": 0.71, "0 to 1.5 eV": 1.04}, "shares_at_the_fermi_level_percent": {"Ba 5d": 39, "Sr 4d": 21, "Ag 4d": 1, "the rest": 39}, "states_at_the_fermi_level_per_eV_per_atom_of_its_element": {"Ba 5d": 1.22, "Sr 4d": 0.67, "Ag 4d": 0.028, "Zn 3d": 0.005}}, "ground_state": {"method": "r²SCAN", "program": "our DFT code", "energy_above_hull_meV_per_atom": 22, "magnetic_order": "none"}, "notes_on_the_results": {"notes": ["Within 1.5 eV of the Fermi level the density of states, per eV and atom and averaged over about 0.1 eV, is highest (1.45) at +0.80 eV. Within 1.5 eV of the Fermi level it is lowest (0.12) at the lower end of that range."]}, "run_times": {"this_property": ["Our DFT code, r²SCAN single point with density of states, 2 runs (4 atoms, 8×8×8 k-mesh, 3,150-point k-mesh for the density of states, spin-polarised): 99 s to 1.8 min each on 16 vCPUs (AMD EPYC).", "Of these, the runs added for the analysis of the shells (methods run: r²SCAN) used 28 vCPU-minutes.", "Of these, the runs added for the analysis of the Fermi level (methods run: r²SCAN) used 26 vCPU-minutes.", "A calculation may also rest on runs that weren't added for it."]}}